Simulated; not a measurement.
{"subject": "A step of wet etching: the Si–H bond of SiH(NH₂)₂–H, attacked in water by HF₂⁻, with 3 further water molecules", "context": "The cluster is a free molecule that stands for one site of hydrogen-rich nitride or polysilazane, with no lattice to hold it. The etchant is met in buffered and dilute HF. Clusters and etchants are crossed systematically, so this needn't be a workable etch, and one step's rate isn't a film's etch rate.", "cluster_smiles": "N[SiH:1](N)[H:2]", "etchant_smiles": "[F-:3].F", "numbered_atoms": "1 is the centre, 2 leaves it, and 3 or an atom like it attacks. Protons on N, O, S and halogens are free to move, so the names are of the starting forms.", "total_charge": -1, "method": {"search": "A learned potential (OrbMol-v2), with a correction for the solvent that we fitted to DFT, searched at random for the complexes, intermediates and saddles, with protons passing directly or by way of the other molecules. It kept only paths on which the named etchant breaks the named bond, though a water may bind the centre too, and which leave the cluster's other bonds whole. So an attack by another of the molecules, on another bond or on a capping group may be faster. Most of that search ran on a quicker network that we taught to copy the potential, which then refined the lowest. All structures are closed shells, so no path by way of radicals, or of the solid's own electrons and holes, was searched.", "structures_and_vibrations": "B3LYP-D4 in PySCF, in a C-PCM continuum of water with SMD's radii (but at least 2 Å for metals), then converged the lowest candidates, followed each saddle downhill to both its ends by relaxations in short steps, and gave the vibrations, by differences of its forces. Its basis is def2-SVP on H to F, and def2-TZVP on heavier atoms without the main groups' f functions, with diffuse functions on N, chalcogens and halogens. Every structure, vibration and energy here is from DFT or beyond. ", "energies": "Final energies are single points by PySCF, in the def2-TZVPD basis with density fitting, in SMD's continuum of water at 25 °C, with SMD18's radii for Br and I and at least 2 Å for each metal. Elements past Kr have def2's scalar-relativistic core potentials, and there is no other relativity, no spin–orbit coupling and no counterpoise correction. The second continuum is C-PCM, with 1.2 times the van der Waals radii (1.32 Å for H, and at least 2.4 Å for metals) and no surface tensions. The values in a vacuum are on the same structures. There most ions with two or more negative charges don't bind their last electrons, which only the basis holds in. CCSD(T) is a composite estimate of its basis limit in a vacuum, with ωB97M-V's solvation energy added: Hartree–Fock in quadruple zeta, MP2's correlation extrapolated from triple and quadruple zeta (both by PySCF), and Psi4's DLPNO-CCSD(T) less its local MP2 in triple zeta, with its normal cut-offs, but for a tight one on pairs and looser ones on triples. The bases are jun-cc-pV(n+d)Z for H, B to F and Al to Cl, cc-pwCVnZ for the d block, and aug-cc-pwCVnZ less its highest diffuse shell for the heavier p block, with core potentials from Cu on. The d block's outer cores and the heavier p block's d shells are correlated, and other cores are frozen. On 14 small reactions of ours, the local approximation was 0.014 eV (0.6% of their mean size) from canonical CCSD(T) on average, and at most 0.04 eV (3%), and bound every complex a little too weakly.", "charges_and_bond_orders": "Charges, Wiberg's bond orders (both in intrinsic atomic orbitals) and frontier levels are ωB97M-V's in SMD. Atoms are numbered by their lines in that point's own structure, and angles are in degrees.", "free_energies": "A free energy adds to each method's energy the zero-point and thermal terms of a rigid rotor and harmonic oscillator, with Grimme's free-rotor entropy for soft modes, at 1 mol/L. Each state is the lowest arrangement that was found for it, with no symmetry number or entropy of conformers, so values are for one bond. Changes of conformer and of hydrogen bonds, the moves of protons away from an intermediate's centre or within the reactants' and products' complexes, and a metal's uptake of water are all taken to be fast.", "barriers_and_rates": "The barrier is the largest rise in free energy along the path, from the separate reactants, their complex, or any intermediate that is reached before that rise's top. B3LYP-D4, with estimated thermal terms, judges which minima off the path are so reached. But where such a minimum seemed deep enough to raise the barrier, and its way in lay within about 30 kJ/mol of that top, ωB97M-V at 25 °C settles it for all methods. Every method's barrier is along the path that is lowest by ωB97M-V, which needn't be its own lowest. Rates are Eyring's, with no tunnelling or recrossing. The continuum is that of pure water at 25 °C at every temperature, which is a rough stand-in for a hot or concentrated bath, and its own entropy is counted in the energy. Bringing molecules together costs a gas's entropy here, so a barrier from the separate reactants probably grows too fast with temperature, by roughly 15 kJ/mol in 100 K, and these rates give no reliable activation energy."}, "known_errors": "These calculations missed their check against measurements, in every method. On 31 measured rates of molecules in water, ωB97M-V's barriers are 13 kJ/mol (17%) off on average, which is over a hundredfold in rate. It orders 49 of 53 clearly different pairs of molecules' rates rightly, but its differences are about as far off as the measured ones are large. Against 19 etch rates of Si, Ge and their compounds, each taken as one site's barrier, it's 27 kJ/mol (30%) off, and orders only 16 of 21 clear pairs rightly, so it doesn't predict selectivities. Its 22 activation energies are 30 kJ/mol (51%) too low on average. No molecule tested an oxidation, fluoride's attack on Si, or any bond of Si or Ge but Si–O, and nothing tested HfO₂, ZrO₂, a low-k film or any III–V compound but AlN. For Si–Si and Si–H bonds, ωB97M-V's barriers are 4 kJ/mol (5%) off on average against five etch rates of silicon, in baths with no oxidant. In our own tests, three new searches in place of the one, with an earlier and less thorough way of following them up, moved 102 barriers by 4 kJ/mol (6%) on average, 13 of them by over 10, and by at most 26. Converging and vibrating the structures again in a triple-zeta basis on every atom moved 21 smaller cases' barriers by 1.2 kJ/mol (1.4%) on average, and by at most 4. The forces leave out the grid's response. Adding it, on a finer grid, moved 34 structures' free energies by 0.3 kJ/mol on average (0.4% of a typical barrier), and by at most 3.", "separate_reactants": {"about": "The zero of every level is the cluster alone at 1 mol/L, and the etchant together with its waters at 1 mol/L, each in the continuum. The etchant's waters are arranged as in a further search, for forms with fewer hydrogen bonds, whose softer vibrations lower the free energy. ", "cluster": {"centre": "Si2", "centre's_charge": 1.24, "centre's_neighbours": [{"atoms": "Si2–H6", "group": "H, which leaves", "length_ang": 1.483, "bond_order": 0.9, "charge": -0.2}, {"atoms": "Si2–N1", "group": "NH₂", "length_ang": 1.726, "bond_order": 0.84, "charge": -1.06, "hydrogen_bonds_accepted": 0, "angle_from_the_leaving_atom": 106}, {"atoms": "Si2–N3", "group": "NH₂", "length_ang": 1.726, "bond_order": 0.84, "charge": -1.06, "hydrogen_bonds_accepted": 0, "angle_from_the_leaving_atom": 106}, {"atoms": "Si2–H7", "group": "H", "length_ang": 1.483, "bond_order": 0.9, "charge": -0.2, "angle_from_the_leaving_atom": 113}], "highest_filled_eV": -9.402, "lowest_empty_eV": 1.186}, "etchant_with_its_waters": {"molecules": "HF₂⁻ + 3 H₂O", "highest_filled_eV": -11.33, "imaginary_modes_counted_as_real_per_cm": ["52i"]}}, "mechanism": "associative: the centre takes a new group, and the bond breaks afterwards", "lowest_path_found": [{"point": "the reactants' complex", "molecules": "SiH₇N₂⁺ + 2 F⁻ + 3 H₂O", "free_energy_at_25_C_kJ_per_mol": {"ωB97M-V": 37.7, "PBE0-D3(BJ)": 31.1, "r²SCAN-D4": 24.6, "LC-ωPBE-D3(BJ)": 35.5, "CCSD(T)": 45.7, "ωB97M-V in C-PCM": 45.9}, "energy_without_thermal_terms_by_ωB97M-V_kJ_per_mol": -41.5, "centre": "Si2", "centre's_charge": 1.26, "centre's_neighbours": [{"atoms": "Si2–H4", "group": "H, which leaves", "length_ang": 1.475, "bond_order": 0.92, "charge": -0.16}, {"atoms": "Si2–N1", "group": "NH₃", "length_ang": 1.819, "bond_order": 0.61, "charge": -0.84, "hydrogen_bonds_accepted": 0, "angle_from_the_leaving_atom": 105}, {"atoms": "Si2–N3", "group": "NH₂", "length_ang": 1.695, "bond_order": 0.93, "charge": -1.03, "hydrogen_bonds_accepted": 0, "angle_from_the_leaving_atom": 111}, {"atoms": "Si2–H12", "group": "H", "length_ang": 1.475, "bond_order": 0.92, "charge": -0.16, "angle_from_the_leaving_atom": 114}]}, {"point": "saddle 1", "what": "Between the two ends of its descents, Si2–F6 forms.", "unstable_mode_per_cm": "95i", "that_mode_mostly_changes": ["Si2–F6"], "free_energy_at_25_C_kJ_per_mol": {"ωB97M-V": 42.0, "PBE0-D3(BJ)": 41.7, "r²SCAN-D4": 32.7, "LC-ωPBE-D3(BJ)": 40.7, "CCSD(T)": 50.1, "ωB97M-V in C-PCM": 55.4}, "energy_without_thermal_terms_by_ωB97M-V_kJ_per_mol": -32.8, "centre": "Si2", "centre's_charge": 1.25, "centre's_neighbours": [{"atoms": "Si2–H4", "group": "H, which leaves", "length_ang": 1.47, "bond_order": 0.9, "charge": -0.17}, {"atoms": "Si2–N1", "group": "NH₃", "length_ang": 1.84, "bond_order": 0.59, "charge": -0.81, "hydrogen_bonds_accepted": 0, "angle_from_the_leaving_atom": 106}, {"atoms": "Si2–N3", "group": "NH₂", "length_ang": 1.693, "bond_order": 0.93, "charge": -1.02, "hydrogen_bonds_accepted": 0, "angle_from_the_leaving_atom": 118}, {"atoms": "Si2–F6", "group": "F", "length_ang": 2.563, "bond_order": 0.09, "charge": -0.72, "hydrogen_bonds_accepted": 2, "angle_from_the_leaving_atom": 75}, {"atoms": "Si2–H12", "group": "H", "length_ang": 1.485, "bond_order": 0.89, "charge": -0.19, "angle_from_the_leaving_atom": 109}], "other_imaginary_modes_counted_as_real_per_cm": ["67i", "46i"]}, {"point": "intermediate 1", "what": "an adduct", "molecules": "SiH₇N₂F + F⁻ + 3 H₂O", "free_energy_at_25_C_kJ_per_mol": {"ωB97M-V": -14.6, "PBE0-D3(BJ)": -17.2, "r²SCAN-D4": -24.6, "LC-ωPBE-D3(BJ)": -12.9, "CCSD(T)": -10.3, "ωB97M-V in C-PCM": -11.0}, "energy_without_thermal_terms_by_ωB97M-V_kJ_per_mol": -105.4, "centre": "Si2", "centre's_charge": 1.33, "centre's_neighbours": [{"atoms": "Si2–H4", "group": "H, which leaves", "length_ang": 1.486, "bond_order": 0.85, "charge": -0.24}, {"atoms": "Si2–N1", "group": "NH₂", "length_ang": 1.748, "bond_order": 0.77, "charge": -1.01, "hydrogen_bonds_accepted": 1, "angle_from_the_leaving_atom": 120}, {"atoms": "Si2–N3", "group": "NH₃", "length_ang": 2.026, "bond_order": 0.42, "charge": -0.79, "hydrogen_bonds_accepted": 0, "angle_from_the_leaving_atom": 86}, {"atoms": "Si2–F5", "group": "F", "length_ang": 1.731, "bond_order": 0.46, "charge": -0.68, "hydrogen_bonds_accepted": 0, "angle_from_the_leaving_atom": 92}, {"atoms": "Si2–H12", "group": "H", "length_ang": 1.488, "bond_order": 0.85, "charge": -0.23, "angle_from_the_leaving_atom": 118}]}, {"point": "saddle 2", "what": "Between the two ends of its descents, Si2–O7 forms, H15 moves from O9 to N1 and H16 moves from O7 to F6.", "unstable_mode_per_cm": "1019i", "that_mode_mostly_changes": ["O9–H15", "N1–H15"], "free_energy_at_25_C_kJ_per_mol": {"ωB97M-V": 49.6, "PBE0-D3(BJ)": 40.9, "r²SCAN-D4": 28.5, "LC-ωPBE-D3(BJ)": 46.6, "CCSD(T)": 59.8, "ωB97M-V in C-PCM": 46.8}, "energy_without_thermal_terms_by_ωB97M-V_kJ_per_mol": -30.0, "centre": "Si2", "centre's_charge": 1.32, "centre's_neighbours": [{"atoms": "Si2–H4", "group": "H, which leaves", "length_ang": 1.496, "bond_order": 0.78, "charge": -0.28}, {"atoms": "Si2–N1", "group": "NH₃", "length_ang": 1.869, "bond_order": 0.57, "charge": -0.88, "hydrogen_bonds_accepted": 0, "angle_from_the_leaving_atom": 97}, {"atoms": "Si2–N3", "group": "NH₃", "length_ang": 1.997, "bond_order": 0.45, "charge": -0.78, "hydrogen_bonds_accepted": 0, "angle_from_the_leaving_atom": 87}, {"atoms": "Si2–F5", "group": "F", "length_ang": 1.728, "bond_order": 0.47, "charge": -0.67, "hydrogen_bonds_accepted": 0, "angle_from_the_leaving_atom": 92}, {"atoms": "Si2–O7", "group": "OH₂", "length_ang": 2.096, "bond_order": 0.3, "charge": -0.76, "hydrogen_bonds_accepted": 0, "angle_from_the_leaving_atom": 82}, {"atoms": "Si2–H12", "group": "H", "length_ang": 1.5, "bond_order": 0.79, "charge": -0.28, "angle_from_the_leaving_atom": 165}], "other_changing_bonds": [{"atoms": "N1–H15", "length_ang": 1.282, "bond_order": 0.46}, {"atoms": "F6–H16", "length_ang": 1.372, "bond_order": 0.23}, {"atoms": "O7–H16", "length_ang": 1.055, "bond_order": 0.61}, {"atoms": "O9–H15", "length_ang": 1.235, "bond_order": 0.41}]}, {"point": "intermediate 2", "what": "an adduct", "molecules": "SiH₉N₂OF + F⁻ + 2 H₂O", "free_energy_at_25_C_kJ_per_mol": {"ωB97M-V": -35.6, "PBE0-D3(BJ)": -33.1, "r²SCAN-D4": -46.3, "LC-ωPBE-D3(BJ)": -34.4, "CCSD(T)": -31.1, "ωB97M-V in C-PCM": -32.0}, "energy_without_thermal_terms_by_ωB97M-V_kJ_per_mol": -128.0, "centre": "Si2", "centre's_charge": 1.32, "centre's_neighbours": [{"atoms": "Si2–H4", "group": "H, which leaves", "length_ang": 1.524, "bond_order": 0.79, "charge": -0.3}, {"atoms": "Si2–N1", "group": "NH₃", "length_ang": 2.023, "bond_order": 0.42, "charge": -0.77, "hydrogen_bonds_accepted": 0, "angle_from_the_leaving_atom": 86}, {"atoms": "Si2–N3", "group": "NH₃", "length_ang": 2.001, "bond_order": 0.41, "charge": -0.77, "hydrogen_bonds_accepted": 0, "angle_from_the_leaving_atom": 87}, {"atoms": "Si2–F6", "group": "F", "length_ang": 1.734, "bond_order": 0.46, "charge": -0.68, "hydrogen_bonds_accepted": 0, "angle_from_the_leaving_atom": 92}, {"atoms": "Si2–O7", "group": "OH", "length_ang": 1.776, "bond_order": 0.54, "charge": -0.93, "hydrogen_bonds_accepted": 1, "angle_from_the_leaving_atom": 169}, {"atoms": "Si2–H12", "group": "H", "length_ang": 1.526, "bond_order": 0.79, "charge": -0.29, "angle_from_the_leaving_atom": 96}], "imaginary_modes_counted_as_real_per_cm": ["21i"]}, {"point": "saddle 3", "what": "Between the two ends of its descents, Si2–H4 breaks.", "unstable_mode_per_cm": "262i", "that_mode_mostly_changes": ["Si2–H4"], "free_energy_at_25_C_kJ_per_mol": {"ωB97M-V": 52.7, "PBE0-D3(BJ)": 51.4, "r²SCAN-D4": 36.8, "LC-ωPBE-D3(BJ)": 55.9, "CCSD(T)": 66.7, "ωB97M-V in C-PCM": 57.6}, "energy_without_thermal_terms_by_ωB97M-V_kJ_per_mol": -34.1, "centre": "Si2", "centre's_charge": 1.58, "centre's_neighbours": [{"atoms": "Si2–H4", "group": "H, which leaves", "length_ang": 2.694, "bond_order": 0.13, "charge": -0.58}, {"atoms": "Si2–N1", "group": "NH₃", "length_ang": 1.946, "bond_order": 0.47, "charge": -0.79, "hydrogen_bonds_accepted": 0, "angle_from_the_leaving_atom": 79}, {"atoms": "Si2–N3", "group": "NH₃", "length_ang": 1.879, "bond_order": 0.53, "charge": -0.79, "hydrogen_bonds_accepted": 0, "angle_from_the_leaving_atom": 70}, {"atoms": "Si2–F6", "group": "F", "length_ang": 1.706, "bond_order": 0.5, "charge": -0.65, "hydrogen_bonds_accepted": 0, "angle_from_the_leaving_atom": 93}, {"atoms": "Si2–O7", "group": "OH", "length_ang": 1.675, "bond_order": 0.7, "charge": -0.93, "hydrogen_bonds_accepted": 0, "angle_from_the_leaving_atom": 167}, {"atoms": "Si2–H12", "group": "H", "length_ang": 1.475, "bond_order": 0.83, "charge": -0.23, "angle_from_the_leaving_atom": 73}]}, {"point": "intermediate 3", "what": "an intermediate with the bond broken and a new group on the centre", "molecules": "SiH₈N₂OF⁺ + F⁻ + H⁻ + 2 H₂O", "free_energy_at_25_C_kJ_per_mol": {"ωB97M-V": 23.7, "PBE0-D3(BJ)": 20.2, "r²SCAN-D4": 3.4, "LC-ωPBE-D3(BJ)": 27.6, "CCSD(T)": 36.3, "ωB97M-V in C-PCM": 21.4}, "energy_without_thermal_terms_by_ωB97M-V_kJ_per_mol": -56.7, "centre": "Si2", "centre's_charge": 1.64, "centre's_neighbours": [{"atoms": "Si2–H4", "group": "H, which leaves", "length_ang": 3.866, "bond_order": 0, "charge": -0.65}, {"atoms": "Si2–N1", "group": "NH₃", "length_ang": 1.975, "bond_order": 0.46, "charge": -0.78, "hydrogen_bonds_accepted": 0, "angle_from_the_leaving_atom": 101}, {"atoms": "Si2–N3", "group": "NH₃", "length_ang": 1.933, "bond_order": 0.47, "charge": -0.78, "hydrogen_bonds_accepted": 0, "angle_from_the_leaving_atom": 82}, {"atoms": "Si2–F6", "group": "F", "length_ang": 1.644, "bond_order": 0.58, "charge": -0.61, "hydrogen_bonds_accepted": 0, "angle_from_the_leaving_atom": 166}, {"atoms": "Si2–O7", "group": "OH", "length_ang": 1.637, "bond_order": 0.79, "charge": -0.96, "hydrogen_bonds_accepted": 0, "angle_from_the_leaving_atom": 71}, {"atoms": "Si2–H12", "group": "H", "length_ang": 1.474, "bond_order": 0.82, "charge": -0.24, "angle_from_the_leaving_atom": 54}]}, {"point": "saddle 4", "what": "Between the two ends of its descents, H14 moves from N3 to H4.", "unstable_mode_per_cm": "822i", "that_mode_mostly_changes": ["H4–H14", "N3–H14"], "free_energy_at_25_C_kJ_per_mol": {"ωB97M-V": 28.9, "PBE0-D3(BJ)": 21.8, "r²SCAN-D4": 4.7, "LC-ωPBE-D3(BJ)": 31.1, "CCSD(T)": 40.4, "ωB97M-V in C-PCM": 31.0}, "energy_without_thermal_terms_by_ωB97M-V_kJ_per_mol": -49.0, "centre": "Si2", "centre's_charge": 1.64, "centre's_neighbours": [{"atoms": "Si2–H4", "group": "H, which leaves", "length_ang": 3.476, "bond_order": 0, "charge": -0.58}, {"atoms": "Si2–N1", "group": "NH₃", "length_ang": 1.976, "bond_order": 0.43, "charge": -0.78, "hydrogen_bonds_accepted": 0, "angle_from_the_leaving_atom": 65}, {"atoms": "Si2–N3", "group": "NH₃", "length_ang": 1.805, "bond_order": 0.62, "charge": -0.87, "hydrogen_bonds_accepted": 0, "angle_from_the_leaving_atom": 40}, {"atoms": "Si2–F6", "group": "F", "length_ang": 1.71, "bond_order": 0.5, "charge": -0.65, "hydrogen_bonds_accepted": 0, "angle_from_the_leaving_atom": 115}, {"atoms": "Si2–O7", "group": "OH", "length_ang": 1.668, "bond_order": 0.74, "charge": -0.91, "hydrogen_bonds_accepted": 0, "angle_from_the_leaving_atom": 143}, {"atoms": "Si2–H12", "group": "H", "length_ang": 1.477, "bond_order": 0.84, "charge": -0.23, "angle_from_the_leaving_atom": 81}], "other_changing_bonds": [{"atoms": "N3–H14", "length_ang": 1.18, "bond_order": 0.55}, {"atoms": "H4–H14", "length_ang": 1.228, "bond_order": 0.34}]}, {"point": "the products' complex", "molecules": "SiH₇N₂OF + F⁻ + H₂ + 2 H₂O", "free_energy_at_25_C_kJ_per_mol": {"ωB97M-V": -97.8, "PBE0-D3(BJ)": -89.1, "r²SCAN-D4": -107.2, "LC-ωPBE-D3(BJ)": -93.7, "CCSD(T)": -95.9, "ωB97M-V in C-PCM": -91.3}, "energy_without_thermal_terms_by_ωB97M-V_kJ_per_mol": -165.9, "centre": "Si2", "centre's_charge": 1.61, "centre's_neighbours": [{"atoms": "Si2–H4", "group": "H₂, which leaves", "length_ang": 4.434, "bond_order": 0, "charge": 0.01}, {"atoms": "Si2–N1", "group": "NH₃", "length_ang": 1.983, "bond_order": 0.43, "charge": -0.78, "hydrogen_bonds_accepted": 0}, {"atoms": "Si2–N3", "group": "NH₂", "length_ang": 1.736, "bond_order": 0.78, "charge": -1.02, "hydrogen_bonds_accepted": 1}, {"atoms": "Si2–F6", "group": "F", "length_ang": 1.727, "bond_order": 0.48, "charge": -0.67, "hydrogen_bonds_accepted": 0}, {"atoms": "Si2–O7", "group": "OH", "length_ang": 1.686, "bond_order": 0.69, "charge": -0.93, "hydrogen_bonds_accepted": 0}, {"atoms": "Si2–H12", "group": "H", "length_ang": 1.483, "bond_order": 0.81, "charge": -0.26}]}], "another_path": {"mechanism": "associative: the centre takes a new group, and the bond breaks afterwards", "points": ["the reactants' complex", "saddle 1", "intermediate 1", "saddle 2", "intermediate 2", {"point": "saddle 5", "what": "Between the two ends of its descents, Si2–H4 breaks, H14 moves from N3 to O9 and H20 moves from O9 to H4.", "unstable_mode_per_cm": "572i", "that_mode_mostly_changes": ["O9–H20", "Si2–H4"], "free_energy_at_25_C_kJ_per_mol": {"ωB97M-V": 64.6, "PBE0-D3(BJ)": 56.3, "r²SCAN-D4": 34.8, "LC-ωPBE-D3(BJ)": 63.9, "CCSD(T)": 75.4, "ωB97M-V in C-PCM": 68.1}, "energy_without_thermal_terms_by_ωB97M-V_kJ_per_mol": -27.1, "centre": "Si2", "centre's_charge": 1.55, "centre's_neighbours": [{"atoms": "Si2–H4", "group": "H₂, which leaves", "length_ang": 2.014, "bond_order": 0.21, "charge": -0.23}, {"atoms": "Si2–N1", "group": "NH₃", "length_ang": 1.941, "bond_order": 0.47, "charge": -0.79, "hydrogen_bonds_accepted": 0, "angle_from_the_leaving_atom": 85}, {"atoms": "Si2–N3", "group": "NH₃", "length_ang": 1.905, "bond_order": 0.51, "charge": -0.79, "hydrogen_bonds_accepted": 0, "angle_from_the_leaving_atom": 83}, {"atoms": "Si2–F6", "group": "F", "length_ang": 1.699, "bond_order": 0.51, "charge": -0.65, "hydrogen_bonds_accepted": 0, "angle_from_the_leaving_atom": 86}, {"atoms": "Si2–O7", "group": "OH", "length_ang": 1.695, "bond_order": 0.65, "charge": -0.95, "hydrogen_bonds_accepted": 0, "angle_from_the_leaving_atom": 176}, {"atoms": "Si2–H12", "group": "H", "length_ang": 1.489, "bond_order": 0.81, "charge": -0.25, "angle_from_the_leaving_atom": 76}], "other_changing_bonds": [{"atoms": "H4–H20", "length_ang": 0.912, "bond_order": 0.59}, {"atoms": "O9–H20", "length_ang": 1.408, "bond_order": 0.28}]}, "the products' complex"]}, "a_third_path": {"mechanism": "associative: the centre takes a new group, and the bond breaks afterwards", "points": ["the reactants' complex", {"point": "saddle 6", "what": "Between the two ends of its descents, Si2–F5 forms.", "unstable_mode_per_cm": "99i", "that_mode_mostly_changes": ["Si2–F5"], "free_energy_at_25_C_kJ_per_mol": {"ωB97M-V": 60.0, "PBE0-D3(BJ)": 56.9, "r²SCAN-D4": 46.0, "LC-ωPBE-D3(BJ)": 64.2, "CCSD(T)": 68.7, "ωB97M-V in C-PCM": 58.8}, "energy_without_thermal_terms_by_ωB97M-V_kJ_per_mol": -14.5, "centre": "Si2", "centre's_charge": 1.25, "centre's_neighbours": [{"atoms": "Si2–H4", "group": "H, which leaves", "length_ang": 1.506, "bond_order": 0.86, "charge": -0.24}, {"atoms": "Si2–N1", "group": "NH₂", "length_ang": 1.757, "bond_order": 0.76, "charge": -1.0, "hydrogen_bonds_accepted": 1, "angle_from_the_leaving_atom": 100}, {"atoms": "Si2–N3", "group": "NH₂", "length_ang": 1.72, "bond_order": 0.85, "charge": -1.04, "hydrogen_bonds_accepted": 0, "angle_from_the_leaving_atom": 100}, {"atoms": "Si2–F5", "group": "F", "length_ang": 2.356, "bond_order": 0.14, "charge": -0.68, "hydrogen_bonds_accepted": 2, "angle_from_the_leaving_atom": 179}, {"atoms": "Si2–H12", "group": "H", "length_ang": 1.485, "bond_order": 0.85, "charge": -0.23, "angle_from_the_leaving_atom": 104}]}, {"point": "intermediate 4", "what": "an adduct", "molecules": "SiH₆N₂F⁻ + HF + 3 H₂O", "free_energy_at_25_C_kJ_per_mol": {"ωB97M-V": 46.5, "PBE0-D3(BJ)": 35.9, "r²SCAN-D4": 25.9, "LC-ωPBE-D3(BJ)": 47.7, "CCSD(T)": 52.8, "ωB97M-V in C-PCM": 44.0}, "energy_without_thermal_terms_by_ωB97M-V_kJ_per_mol": -31.2, "centre": "Si2", "centre's_charge": 1.3, "centre's_neighbours": [{"atoms": "Si2–H4", "group": "H, which leaves", "length_ang": 1.547, "bond_order": 0.78, "charge": -0.32}, {"atoms": "Si2–N1", "group": "NH₂", "length_ang": 1.784, "bond_order": 0.71, "charge": -0.98, "hydrogen_bonds_accepted": 1, "angle_from_the_leaving_atom": 92}, {"atoms": "Si2–N3", "group": "NH₂", "length_ang": 1.773, "bond_order": 0.74, "charge": -0.99, "hydrogen_bonds_accepted": 1, "angle_from_the_leaving_atom": 92}, {"atoms": "Si2–F6", "group": "F", "length_ang": 1.825, "bond_order": 0.36, "charge": -0.67, "hydrogen_bonds_accepted": 1, "angle_from_the_leaving_atom": 177}, {"atoms": "Si2–H12", "group": "H", "length_ang": 1.5, "bond_order": 0.84, "charge": -0.25, "angle_from_the_leaving_atom": 96}]}, {"point": "saddle 7", "what": "Between the two ends of its descents, Si2–H4 breaks and H15 moves from F6 to H4.", "unstable_mode_per_cm": "518i", "that_mode_mostly_changes": ["F6–H15", "H4–H15", "Si2–H4"], "free_energy_at_25_C_kJ_per_mol": {"ωB97M-V": 70.7, "PBE0-D3(BJ)": 63.7, "r²SCAN-D4": 47.0, "LC-ωPBE-D3(BJ)": 76.6, "CCSD(T)": 79.7, "ωB97M-V in C-PCM": 71.3}, "energy_without_thermal_terms_by_ωB97M-V_kJ_per_mol": -7.8, "centre": "Si2", "centre's_charge": 1.49, "centre's_neighbours": [{"atoms": "Si2–H4", "group": "H₂, which leaves", "length_ang": 1.86, "bond_order": 0.31, "charge": -0.27}, {"atoms": "Si2–N1", "group": "NH₂", "length_ang": 1.742, "bond_order": 0.77, "charge": -1.01, "hydrogen_bonds_accepted": 1, "angle_from_the_leaving_atom": 87}, {"atoms": "Si2–N3", "group": "NH₂", "length_ang": 1.741, "bond_order": 0.78, "charge": -1.02, "hydrogen_bonds_accepted": 1, "angle_from_the_leaving_atom": 85}, {"atoms": "Si2–F5", "group": "F", "length_ang": 1.704, "bond_order": 0.49, "charge": -0.63, "hydrogen_bonds_accepted": 1, "angle_from_the_leaving_atom": 179}, {"atoms": "Si2–H12", "group": "H", "length_ang": 1.481, "bond_order": 0.83, "charge": -0.22, "angle_from_the_leaving_atom": 82}], "other_changing_bonds": [{"atoms": "H4–H15", "length_ang": 0.97, "bond_order": 0.47}, {"atoms": "F6–H15", "length_ang": 1.213, "bond_order": 0.34}]}, "the products' complex"]}, "other_minima": [{"point": "intermediate 5", "what": "an adduct", "molecules": "SiH₉N₂O⁺ + 2 F⁻ + 2 H₂O", "free_energy_at_25_C_kJ_per_mol": {"ωB97M-V": -14.7, "PBE0-D3(BJ)": -17.6, "r²SCAN-D4": -31.0, "LC-ωPBE-D3(BJ)": -17.2, "CCSD(T)": -6.8, "ωB97M-V in C-PCM": -5.4}, "energy_without_thermal_terms_by_ωB97M-V_kJ_per_mol": -112.6, "centre": "Si2", "centre's_charge": 1.3, "centre's_neighbours": [{"atoms": "Si2–H4", "group": "H, which leaves", "length_ang": 1.483, "bond_order": 0.85, "charge": -0.23}, {"atoms": "Si2–N1", "group": "NH₃", "length_ang": 2.014, "bond_order": 0.42, "charge": -0.76, "hydrogen_bonds_accepted": 0, "angle_from_the_leaving_atom": 88}, {"atoms": "Si2–N3", "group": "NH₃", "length_ang": 1.966, "bond_order": 0.47, "charge": -0.78, "hydrogen_bonds_accepted": 0, "angle_from_the_leaving_atom": 90}, {"atoms": "Si2–O7", "group": "OH", "length_ang": 1.645, "bond_order": 0.78, "charge": -0.96, "hydrogen_bonds_accepted": 0, "angle_from_the_leaving_atom": 122}, {"atoms": "Si2–H12", "group": "H", "length_ang": 1.483, "bond_order": 0.85, "charge": -0.23, "angle_from_the_leaving_atom": 118}]}], "net_reaction": {"about": "That bond's reaction with the neutral reagent, between separate molecules in the continuum with no explicit water, each at 1 mol/L but for water, which is pure. Against eight measured equilibria, ωB97M-V's net reactions are 28 kJ/mol (109%) too favourable for the four in which HF replaces a borate's OH, and 6 (47%) off on average for the rest. Against the NBS tables (Wagman et al., J. Phys. Chem. Ref. Data 11, Suppl. 2, 1982), ωB97M-V in SMD hydrates a lone HF 14 kJ/mol (43%) too weakly, and a water 4 kJ/mol (16%) too strongly, which by itself makes the side with HF too high.", "smiles": "F + N[SiH2]N >> N[SiH](N)F + [H][H]", "free_energy_at_25_C_kJ_per_mol": {"ωB97M-V": -131.6, "PBE0-D3(BJ)": -122.5, "r²SCAN-D4": -139.0, "LC-ωPBE-D3(BJ)": -127.2, "CCSD(T)": -130.3, "ωB97M-V in C-PCM": -135.6}, "energy_without_thermal_terms_by_ωB97M-V_kJ_per_mol": -128.3}, "other_saddles_or_held_points": {"about": "These are the structures' own B3LYP-D4 energies, with no thermal terms, above the reactants' complex. None is on the paths above.", "list": [{"between": ["intermediate 5", "an adduct"], "is_a_saddle": true, "energy_kJ_per_mol": 0.9, "changing_bonds_ang": ["N–H 1.33", "F–H 1.39", "O–H 1.05", "O–H 1.19"]}, {"between": ["an adduct", "an adduct"], "is_a_saddle": true, "energy_kJ_per_mol": 27.5, "changing_bonds_ang": ["F–H 1.11", "O–H 1.19", "O–H 1.24", "O–H 1.23"]}, {"between": ["the reactants' complex", "an adduct"], "is_a_saddle": true, "energy_kJ_per_mol": 27.9, "changing_bonds_ang": ["Si–O 2.26"]}]}, "starts_in_the_search": 9323, "series": ["Si–H, with H or NH₂ on the centre, in which what changes is the number of NH₂ groups on the centre", "SiH(NH₂)₂–H with each etchant"], "structures_ang": {"the separate cluster": ["N -1.039 0.898 0.660", "Si 0.173 -0.319 0.486", "N 0.903 -0.648 -1.043", "H -0.781 1.881 0.574", "H -1.966 0.746 0.262", "H -0.469 -1.587 0.908", "H 1.283 0.085 1.382", "H 1.544 0.032 -1.451", "H 0.352 -1.090 -1.779"], "the reactants' complex": ["N 1.599 -0.179 0.142", "Si 1.328 -1.968 -0.057", "N -0.311 -2.358 -0.240", "H 1.873 -2.564 1.177", "F 0.428 1.299 -1.705", "F 0.287 0.926 2.126", "O -2.136 0.168 1.391", "O -1.989 0.436 -1.427", "O 0.183 2.973 0.392", "H 2.595 0.063 0.212", "H 1.115 0.220 1.010", "H 2.086 -2.327 -1.270", "H -0.797 -2.143 -1.110", "H -0.949 -2.287 0.553", "H 1.193 0.384 -0.669", "H -1.231 0.443 1.689", "H -2.109 0.259 0.414", "H -2.573 1.147 -1.727", "H -1.060 0.785 -1.571", "H 0.207 2.287 1.103", "H 0.265 2.440 -0.434"], "saddle 1": ["N 0.867 -0.401 1.484", "Si 1.128 -0.944 -0.254", "N 0.316 -0.066 -1.452", "H 0.990 -2.408 -0.247", "F 0.103 2.090 1.572", "F -1.324 -1.389 0.346", "O -2.254 1.048 0.812", "O -2.119 -2.821 -1.638", "O 1.555 3.288 -0.211", "H 1.682 -0.567 2.086", "H 0.063 -0.913 1.868", "H 2.560 -0.599 -0.442", "H -0.698 -0.013 -1.485", "H 0.771 0.722 -1.908", "H 0.612 0.642 1.547", "H -1.424 1.506 1.086", "H -1.957 0.121 0.622", "H -1.483 -2.642 -2.346", "H -1.806 -2.259 -0.869", "H 1.439 2.784 -1.029", "H 0.980 2.820 0.458"], "intermediate 1": ["N 1.546 -0.345 -0.823", "Si 1.712 0.965 0.322", "N 0.074 1.846 -0.480", "H 0.952 0.925 1.599", "F 3.106 0.239 1.048", "F -2.344 0.555 -0.103", "O -0.062 -2.401 0.317", "O -1.629 -0.758 1.980", "O -2.010 -1.537 -1.643", "H 2.393 -0.877 -1.017", "H 1.030 -0.197 -1.689", "H 2.448 2.216 -0.006", "H -0.068 2.752 -0.024", "H 0.178 2.050 -1.479", "H -0.821 1.318 -0.362", "H -0.597 -1.911 0.983", "H 0.536 -1.701 -0.055", "H -1.926 -0.208 1.192", "H -0.982 -0.202 2.439", "H -1.353 -2.011 -1.093", "H -2.184 -0.717 -1.105"], "saddle 2": ["N 1.383 -1.001 -0.532", "Si 0.422 0.523 -1.028", "N -1.231 -0.255 -0.221", "H 0.602 1.273 0.254", "F 1.795 1.294 -1.740", "F -2.823 2.058 -0.370", "O -0.703 2.219 -1.531", "O -0.680 -1.070 2.639", "O 1.858 -1.086 1.938", "H 2.274 -1.030 -1.033", "H 0.899 -1.867 -0.785", "H -0.049 0.025 -2.363", "H -1.085 -0.550 0.759", "H -1.983 0.459 -0.211", "H 1.648 -1.064 0.721", "H -1.642 2.217 -1.051", "H 0.309 -1.083 2.436", "H -0.810 -0.299 3.209", "H -0.892 2.233 -2.482", "H -1.585 -1.065 -0.737", "H 2.291 -1.930 2.129"], "intermediate 2": ["N -0.129 1.378 -0.705", "Si 1.593 0.363 -1.017", "N 1.155 -0.808 0.544", "H 2.225 1.323 -0.016", "F -1.488 -0.154 1.226", "F 3.070 -0.533 -1.172", "O 0.657 -0.834 -1.938", "O -1.822 -1.605 -0.987", "O -2.336 0.063 3.650", "H -0.723 0.971 0.041", "H -0.701 1.398 -1.554", "H 1.851 1.233 -2.245", "H 1.200 -1.799 0.292", "H 1.835 -0.661 1.293", "H 0.067 2.349 -0.452", "H 0.610 -0.580 -2.870", "H 0.211 -0.640 0.941", "H -0.954 -1.368 -1.395", "H -1.805 -1.102 -0.136", "H -2.012 0.001 2.705", "H -2.504 1.005 3.794"], "saddle 3": ["N -1.026 0.571 -0.681", "Si 0.122 -0.909 -1.208", "N -0.004 -1.594 0.537", "H 1.758 0.465 0.432", "F -1.855 -0.158 1.823", "F 1.273 -2.135 -1.497", "O -1.163 -1.631 -2.003", "O 1.229 2.646 -0.534", "O 0.360 1.144 2.535", "H -1.547 0.426 0.211", "H -1.706 0.756 -1.425", "H 0.892 0.034 -2.041", "H -0.140 -2.610 0.513", "H 0.876 -1.408 1.031", "H -0.462 1.426 -0.572", "H -0.957 -2.476 -2.428", "H -0.771 -1.160 1.117", "H 1.509 1.756 -0.118", "H 1.184 3.254 0.220", "H 0.930 0.907 1.753", "H -0.502 0.697 2.334"], "intermediate 3": ["N 0.235 -2.064 -1.203", "Si 0.240 -1.097 0.519", "N 0.253 -0.265 2.264", "H -1.405 2.253 -0.488", "F 1.491 0.037 -2.486", "F 0.654 -2.517 1.238", "O 1.412 -0.070 0.019", "O -0.771 1.389 -2.818", "O -0.628 2.441 1.809", "H 0.491 -1.408 -1.966", "H -0.674 -2.483 -1.420", "H -1.204 -0.836 0.384", "H 1.183 -0.246 2.696", "H -0.071 0.723 2.185", "H 0.925 -2.822 -1.233", "H 1.541 0.010 -0.987", "H -0.371 -0.738 2.926", "H 0.083 0.902 -2.698", "H -1.006 1.720 -1.904", "H -0.970 2.372 0.840", "H -1.409 2.700 2.322"], "saddle 4": ["N -0.396 1.056 -0.978", "Si 0.768 -0.433 -1.555", "N 1.211 -0.650 0.182", "H 1.997 1.424 1.115", "F -0.816 -1.059 1.955", "F 1.774 -1.726 -2.043", "O -0.619 -1.140 -2.154", "O -2.683 -0.055 0.533", "O 0.059 1.289 2.845", "H -1.232 0.752 -0.443", "H -0.741 1.573 -1.793", "H 1.568 0.551 -2.312", "H 1.924 -1.371 0.323", "H 1.638 0.353 0.631", "H 0.117 1.731 -0.397", "H -0.475 -1.995 -2.586", "H 0.406 -0.873 0.823", "H -3.023 -0.753 -0.045", "H -1.994 -0.504 1.111", "H 0.821 1.419 2.221", "H -0.307 0.411 2.569"], "the products' complex": ["N -0.376 1.069 -0.688", "Si 0.290 -0.520 -1.670", "N 0.709 -1.264 -0.158", "H 2.252 1.910 1.477", "F -2.340 0.507 1.189", "F 0.844 -1.886 -2.571", "O 1.321 0.542 -2.476", "O -1.896 -2.057 0.895", "O -0.482 0.907 2.946", "H -1.145 0.846 -0.017", "H -0.747 1.755 -1.350", "H -1.082 -0.675 -2.211", "H 1.328 -2.072 -0.181", "H 2.240 1.201 1.198", "H 0.356 1.552 -0.157", "H 1.876 0.104 -3.138", "H 0.896 -0.698 0.667", "H -2.155 -1.107 1.038", "H -0.994 -1.960 0.514", "H 0.311 1.088 2.420", "H -1.205 0.758 2.271"], "saddle 5": ["N -1.061 0.839 -0.832", "Si 0.057 -0.617 -1.463", "N 0.217 -1.141 0.362", "H 1.591 0.602 -0.999", "F -2.081 -0.138 1.474", "F 1.252 -1.768 -1.828", "O -1.314 -1.550 -1.814", "O -0.407 1.448 2.776", "O 1.810 0.959 1.279", "H -0.517 1.679 -0.614", "H -1.608 0.587 0.028", "H 0.320 0.142 -2.716", "H 0.480 -2.127 0.433", "H 0.930 -0.576 0.871", "H -1.723 1.102 -1.567", "H -1.122 -2.394 -2.245", "H -0.681 -0.995 0.873", "H -1.061 0.856 2.320", "H 0.441 1.302 2.282", "H 1.723 0.787 -0.116", "H 2.753 1.001 1.498"], "saddle 6": ["N 0.571 0.743 -1.304", "Si 1.343 -0.833 -1.385", "N 2.073 -1.442 0.048", "H 2.578 -0.474 -2.167", "F -0.570 -1.398 -0.131", "F -2.932 0.892 1.773", "O -0.741 -0.010 1.972", "O 1.050 1.875 1.170", "O -2.885 -0.332 -0.819", "H -0.448 0.740 -1.265", "H 0.871 1.389 -2.036", "H 0.640 -1.802 -2.262", "H -0.645 -0.609 1.156", "H 3.071 -1.636 0.064", "H -1.945 0.503 1.884", "H 1.554 -1.998 0.721", "H -0.090 0.721 1.808", "H 0.671 2.767 1.157", "H 0.930 1.524 0.234", "H -2.020 -0.777 -0.620", "H -3.075 0.158 0.002"], "intermediate 4": ["N -1.541 0.975 -0.150", "Si -1.630 -0.529 0.806", "N -0.175 -1.297 1.467", "H -1.860 0.261 2.117", "F 1.540 1.172 -2.692", "F -1.281 -1.413 -0.752", "O 0.977 -1.469 -2.236", "O 2.146 0.146 1.137", "O 0.951 1.842 -0.520", "H -2.025 1.767 0.275", "H -1.841 0.894 -1.123", "H -2.937 -1.263 0.848", "H 0.098 -2.191 1.056", "H -0.168 -1.382 2.483", "H 2.367 0.511 2.007", "H 1.189 -0.533 -2.441", "H 1.297 -0.383 1.281", "H 0.166 -1.426 -1.684", "H -0.021 1.519 -0.361", "H 1.257 1.516 -1.632", "H 1.492 1.285 0.114"], "saddle 7": ["N -0.694 -0.394 -1.461", "Si -0.847 -1.287 0.026", "N 0.031 -0.800 1.449", "H 0.721 -2.160 -0.462", "F -2.297 -0.511 0.475", "F 2.594 -1.121 -0.879", "O -1.980 2.320 0.836", "O 0.244 2.220 -0.878", "O 2.144 0.994 0.770", "H -1.581 -0.129 -1.892", "H -0.067 -0.759 -2.175", "H -1.398 -2.661 -0.028", "H -0.548 -0.504 2.236", "H 0.749 -1.440 1.783", "H 1.542 -1.677 -0.643", "H -2.213 1.375 0.787", "H -1.180 2.385 0.264", "H 1.006 1.988 -0.300", "H -0.075 1.321 -1.157", "H 1.358 0.505 1.124", "H 2.491 0.336 0.126"], "intermediate 5": ["N -2.408 1.591 -1.598", "Si -0.564 1.022 -1.025", "N 1.267 0.473 -0.563", "H -0.624 -0.047 -2.051", "F 1.765 -2.184 -0.173", "F -0.014 -0.259 2.449", "O -1.170 0.809 0.489", "O 2.468 -1.166 2.189", "O -0.488 -2.564 1.130", "H -2.746 2.406 -1.074", "H -3.103 0.848 -1.464", "H -0.069 2.355 -1.449", "H 1.898 0.733 -1.328", "H 1.400 -0.559 -0.415", "H -2.434 1.846 -2.591", "H -0.638 0.401 1.249", "H 1.630 0.943 0.273", "H 2.326 -1.608 1.315", "H 1.577 -0.773 2.366", "H 0.339 -2.512 0.583", "H -0.413 -1.757 1.690"]}, "run_times": ["search by a learned potential (OrbMol-v2) plus a model of solvation, 2 runs (12 to 21 atoms): 333 to 1,107 s each on 16 vCPUs (AMD EPYC).", "convergence of saddles, with the descents to their ends, by B3LYP-D4 in C-PCM water, in PySCF, 10 runs (21 atoms): 155 to 823 s each on 8 vCPUs (AMD EPYC, Intel Xeon).", "relaxation of the lowest candidates by B3LYP-D4 in C-PCM water, in PySCF, 8 runs (21 atoms): 64 to 311 s each on 8 vCPUs (AMD EPYC, Intel Xeon).", "vibrations by B3LYP-D4 in C-PCM water, in PySCF, 14 runs (21 atoms): 203 to 429 s each on 16 vCPUs (AMD EPYC, Intel Xeon).", "def2-TZVPD single points in PySCF, in four functionals in SMD water, and in ωB97M-V also in C-PCM and a vacuum, 20 runs (2 to 21 atoms): 5 to 395 s each on 4 vCPUs (AMD EPYC, Intel Xeon).", "search by a learned potential (OrbMol-v2) plus a model of solvation, 4 runs (2 to 9 atoms): 11 to 226 s each on 4 vCPUs (AMD EPYC).", "relaxation of the lowest candidates by B3LYP-D4 in C-PCM water, in PySCF, 5 runs (2 to 12 atoms): 12 to 105 s each on 4 vCPUs (AMD EPYC).", "vibrations by B3LYP-D4 in C-PCM water, in PySCF, 5 runs (2 to 12 atoms): 4 to 189 s each on 4 vCPUs (AMD EPYC, Intel Xeon)."]}